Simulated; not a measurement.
{"formula": "Ca2Ni3GaSi4", "space_group": "P-4m2", "property": "relaxed structure and formation energy", "method": {"name": "r²SCAN", "program": "dft", "known_error": "On alloys and other crystals with few anions or none in our tests, it missed measured formation enthalpies by 0.05 eV per atom and volumes by 1.5% on average. Its competing phases and elements may have used any of our builds. Put on one zero, their energies agreed within 0.13 meV per atom in nine of ten, but about one magnetic run in fifty ended in another state."}, "notes": ["A learned potential took the relaxation's first steps, and DFT finished it. No distortion of lower symmetry was looked for, except any that an order of spins or orbitals brings, so the crystal may be unstable against one.", "The hull is built from a list of measured and predicted phases of these elements, in the same method. Most of those were relaxed by a learned potential and then loosely by DFT, which in a few left the potential's cell as it was.", "In our tests the cohesive energies of 22 transition metals missed by 0.4 eV per atom on average, and a compound carries its elements' errors in proportion.", "The states at the Fermi level are averaged over about 0.1 eV.", "A label such as Ni1 counts that element's sites, in the structure's order.", "Our list of phases has no other structure of this formula, so none was compared."], "structure": {"cell": {"a": 3.959, "c": 9.894}, "sites": [["Ca", "2g", 0, 0.5, 0.2578], ["Ni", "1a", 0, 0, 0], ["Ni", "2g", 0, 0.5, 0.6209], ["Ga", "1b", 0.5, 0.5, 0], ["Si", "1c", 0.5, 0.5, 0.5], ["Si", "1d", 0, 0, 0.5], ["Si", "2g", 0, 0.5, 0.8533]], "relaxed_in": "r²SCAN", "before_relaxation": {"source": "a calculated one from the Alexandria database", "space_group": "P-4m2", "cell": {"a": 3.987, "c": 9.974}, "sites": [["Ca", "2g", 0, 0.5, 0.2573], ["Ni", "1a", 0, 0, 0], ["Ni", "2g", 0, 0.5, 0.6211], ["Ga", "1b", 0.5, 0.5, 0], ["Si", "1c", 0.5, 0.5, 0.5], ["Si", "1d", 0, 0, 0.5], ["Si", "2g", 0, 0.5, 0.853]]}}, "values": {"formation_energy_eV_per_atom": -0.581, "energy_above_hull_meV_per_atom": 21, "cohesive_energy_eV_per_atom": 4.54, "band_gap_eV": 0.0, "states_at_fermi_level_per_eV_per_atom": 0.38, "unenhanced_sommerfeld_coefficient_mJ_per_K2_per_mol_of_atoms": 0.9, "density_g_per_cm3": 4.69, "volume_Å3_per_atom": 15.51, "magnetic_order": "none", "dimensions_of_bonding": 3, "is_polar": false, "nearest_neighbours_Å": {"Ni–Si": 2.3, "Ga–Si": 2.45, "Ca–Si": 3.01}, "neighbours": {"Ca": "8 Si (4 at 3.01 and 4 at 3.11 Å), 6 Ni (4 at 3.05 and 2 at 3.23 Å) and 2 Ga at 3.23 Å", "Ni1": "4 Si at 2.45 Å, 4 Ga at 2.80 Å and 4 Ca at 3.23 Å", "Ni2": "5 Si (1 at 2.30 and 4 at 2.31 Å) and 4 Ca at 3.05 Å", "Ga": "4 Si at 2.45 Å, 4 Ni at 2.80 Å and 4 Ca at 3.23 Å", "Si1 and Si2": "4 Ni at 2.31 Å, 4 Si at 2.80 Å and 4 Ca at 3.11 Å", "Si3": "3 Ni (1 at 2.30 and 2 at 2.45 Å), 2 Ga at 2.45 Å and 4 Ca at 3.01 Å"}, "shortest_distances_of_other_pairs_Å": {"Ni–Ni": 3.68, "Ca–Ca": 3.96, "Ga–Ga": 3.96}, "lowest_mixture_of_other_formulas": [{"formula": "CaNi2Si2", "space_group": "I4/mmm", "share_of_atoms": 0.426, "formation_energy_eV_per_atom": -0.653, "structure_is_from": "the Materials Project"}, {"formula": "Ca2Ni3Si6", "space_group": "Cmmm", "share_of_atoms": 0.416, "formation_energy_eV_per_atom": -0.566, "structure_is_from": "our own calculations"}, {"formula": "CaGa2", "space_group": "P6_3/mmc", "share_of_atoms": 0.118, "formation_energy_eV_per_atom": -0.601, "structure_is_from": "the Materials Project"}, {"formula": "Ni6Ga8Si", "space_group": "R-3", "share_of_atoms": 0.041, "formation_energy_eV_per_atom": -0.429, "structure_is_by_analogy": true}], "energy_above_that_mixture_meV_per_atom": 21}, "notes_on_the_results": {"notes": ["The formation energy is relative to fcc Ca, ferromagnetic fcc Ni, α-Ga and diamond Si.", "No lower state came from starting with parallel or opposed spins."]}, "run_times": {"relaxation_and_ground_state": ["The learned potential PET-OMat, first guess at the structure, which DFT may not use (10 atoms): 6 s on 4 vCPUs (Intel Xeon).", "r²SCAN single point, 10 runs: from 11 s (10 atoms, 196 k-points, light settings) to 44 s (20 atoms, 98 k-points, spin-polarised, light settings) on 4 vCPUs (AMD EPYC), summing to 3.6 min.", "r²SCAN single point (20 atoms, 128 k-points, spin-polarised, light settings): 20 s on 16 vCPUs (AMD EPYC).", "r²SCAN relaxation (10 atoms, 256 k-points, 5 steps): 24 s on 4 vCPUs (AMD EPYC).", "r²SCAN single point with band energies (10 atoms, 294 k-points, bands at 149 k-points): 10 s on 16 vCPUs (AMD EPYC).", "Together these used 24 vCPU-minutes."]}}